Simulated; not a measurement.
{"formula": "CaLaGe", "space_group": "P-62m", "property": "magnetic moments under pressure", "method": {"name": "r²SCAN, from cells of slightly less and more volume with the shape and atoms relaxed, at 0 K", "program": "dft", "known_error": "In our tests of r²SCAN on three strongly magnetic metals, the net moment's fall with pressure was within 12% of the measured one in two of them, but three times too small in YFe₂, and in 29 crystals whose d ln m/d ln V was 1 or more, another meta-GGA found no magnetic order in half, and typically differed by a factor of two in the rest."}, "notes": ["The remaining notes are on the crystal's structure and ground state.", "r²SCAN can give a metal moments that are too large, or that the real one lacks, and can choose the wrong order."], "structure": {"cell": {"a": 8.139, "c": 4.565}, "sites": [["Ca", "3f", 0.2592, 0, 0], ["La", "3g", 0.6027, 0, 0.5], ["Ge", "1b", 0, 0, 0.5], ["Ge", "2c", "1/3", "2/3", 0]], "relaxed_in": "r²SCAN", "starting_structure": "a calculated one from the Alexandria database"}, "values": {"log_moment_slope_with_log_volume": 0.27, "hydrostatic_bulk_modulus_GPa": 48.2}, "ground_state": {"method": "r²SCAN", "program": "dft", "energy_above_hull_meV_per_atom": 31, "magnetic_order": "ferromagnetic"}, "notes_on_the_results": {"notes": ["With 2% less and more volume (steps of 0.02 in ln V), and the shape and atoms relaxed, in the same magnetic order, the pressure changes by +1.00 and −0.93 GPa, which is a bulk modulus of 48.2 GPa. Each 1% of volume changes a by 0.32% and c by 0.37%.", "The integral of the spin density's size, which is 0.39 μB per atom, changes by −0.52% when squeezed and by +0.55% when stretched, so d ln m/d ln V is 0.27. The net moment changes by 0.000 and +0.001 μB per formula unit."]}, "run_times": {"this_property": ["r²SCAN relaxation in a fixed cell, 5 runs (9 atoms, 396 k-points, spin-polarised): from 13 s (1 step) to 44 s (2 steps) on 16 vCPUs, summing to 2.0 min."]}}